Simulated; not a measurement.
{"formula": "Ti3Mn2Ir", "space_group": "P4/mmm", "property": "magnetic ordering temperature, exchange couplings and magnons", "method": {"name": "r²SCAN linear response, with a classical Monte Carlo", "program": "The DFT code and UppASD 6.0.2"}, "notes": ["The spins are turned slightly, with all the electrons free to relax, and the energy is mapped on E = −Σ J e·e over pairs of unit vectors, so a positive J favours parallel spins.", "The Curie–Weiss temperature is much rougher than an ordering temperature, and can have the wrong sign where couplings compete.", "A coupling's neighbours are the number of such pairs that an atom of its first site has, on average.", "An element's sites are numbered as they come in the structure.", "The values leave out spin–orbit coupling.", "The remaining notes are on the crystal's structure and ground state.", "r²SCAN can give a metal moments that are too large, or that the real one lacks, and can choose the wrong order."], "caution": "Some of these results are doubtful; see the notes after them.", "values": {"curie_temperature_K": 477, "mean_field_temperature_K": 598, "curie_weiss_temperature_K": 598, "model_keeps_the_order": true, "magnon_bandwidth_meV": 422, "mean_spins_by_hirshfeld_partitioning_μB": {"Mn": 1.01}, "chief_couplings": [{"pair": "Mn–Mn", "distance_Å": 3.01, "neighbours": 4, "J_meV": 18.9}, {"pair": "Mn–Mn", "distance_Å": 3.01, "neighbours": 1, "J_meV": 7.0}, {"pair": "Mn–Mn", "distance_Å": 4.25, "neighbours": 8, "J_meV": 5.3}, {"pair": "Mn–Mn", "distance_Å": 5.21, "neighbours": 4, "J_meV": 2.1}, {"pair": "Mn–Mn", "distance_Å": 6.02, "neighbours": 4, "J_meV": 1.1}, {"pair": "Mn–Mn", "distance_Å": 6.09, "neighbours": 1, "J_meV": 3.3}, {"pair": "Mn–Mn", "distance_Å": 6.72, "neighbours": 12, "J_meV": 0.5}]}, "structure": {"cell": {"a": 3.008, "c": 9.093}, "sites": [["Ti", "1a", 0, 0, 0], ["Ti", "2g", 0, 0, 0.3208], ["Mn", "2h", 0.5, 0.5, 0.1653], ["Ir", "1d", 0.5, 0.5, 0.5]], "relaxed_in": "r²SCAN", "starting_structure": "a calculated one from the Alexandria database"}, "ground_state": {"method": "r²SCAN", "program": "dft", "energy_above_hull_meV_per_atom": 25, "magnetic_order": "ferrimagnetic"}, "notes_on_the_results": {"notes": ["In this calculation it is a metal. The moments on Ti1 (0.59 μB) and Ti2 (0.36 μB) count as induced, and not as spins. Induced moments are by Hirshfeld's partitioning. The spins of Mn are given the atoms' own moments, by Hirshfeld's partitioning, since the DFT code's figure for the moment that turns with each is much smaller, or of the other sign. The magnons depend on that choice, and are rough.", "All of one atom's couplings add up to: Mn +155 meV. The model fades them out between 12 and 24 Å, and each sum is of the faded ones, though the chief couplings are given whole.", "In the model this order is stable against every small turn, so no spiral, canting or other order lies lower.", "Moments this small change their size as they turn, which the model leaves out, so the temperatures may be wrong by a factor of two or more.", "The magnons are from linear spin-wave theory without anisotropy, and the stiffness D of ħω = Dq² is 2150 meV Å², the geometric mean of three principal values that run from 1300 to 2800. That is an exchange stiffness A of 7.4 pJ/m. The stiffness is for the crystal's own net moment, which is 0.35 times the sum of the model's spins. With the two so far apart, neither stiffness is given as a value. The higher magnons would be broadened by the electrons' spin flips. The model holds these small moments at a fixed size, so its magnons may be far off.", "The response is on a k-mesh of 1,024 points, with a smearing of 0.1 eV.", "A metal's distant couplings converge slowly. In our test on 142 metals of up to 16 atoms, by the force theorem, a k-mesh 1.5 times as fine, with the couplings faded out by 36 Å, changed the mean-field temperature by a median 1%. It changed those stiffnesses and magnon speeds that we would give as values by a median 3%, and one in ten by over 14%, and it reversed the order's stability against small turns in 9 of the metals."]}, "run_times": {"this_property": ["r²SCAN single point (6 atoms, 243 k-points, spin-polarised, light settings): 8 s on 4 vCPUs (AMD EPYC).", "r²SCAN single point with exchange couplings (6 atoms, 1,024 k-points, spin-polarised): 5.0 min on 4 vCPUs (Intel Xeon).", "UppASD, classical Heisenberg Monte Carlo temperature scan with the model's ground state and spin waves (2 spins and 1,413 couplings per cell, supercells of some thousands of spins): 4.3 min on 4 vCPUs (AMD EPYC).", "Together these used 38 vCPU-minutes."]}}